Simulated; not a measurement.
{"formula": "Tl2Sc2SnS6", "space_group": "C2/m", "property": "relaxed structure and formation energy", "method": {"name": "r²SCAN+rVV10", "program": "our DFT code"}, "notes": ["A learned potential took the relaxation's first steps, and DFT finished it. No distortion of lower symmetry was looked for, except any that an order of spins or orbitals brings, so the crystal may be unstable against one.", "The values with spin–orbit coupling rest on a further run, with no atom moved. All the others leave it out. In our tests on six compounds, our DFT code and VASP differed by 0.01 eV per atom on average in the coupling's effect on the formation energy.", "The hull is built from a list of measured and predicted phases of these elements, in the same method. Most of those were relaxed by a learned potential and then loosely by DFT, which in a few left the potential's cell as it was.", "In our tests the cohesive energies of 22 transition metals missed by 0.4 eV per atom on average, and a compound carries its elements' errors in proportion.", "Without spin–orbit coupling, which lowers free atoms of Tl, Pb, Bi and Po, the cohesive energy is too high.", "A label such as S1 counts that element's sites, in the structure's order.", "Our list of phases has no other structure of this formula, so none was compared.", "Without spin–orbit coupling, a narrow gap in r²SCAN+rVV10 of a compound of Sb, Te, Hg or Tl can be too wide as well as too narrow."], "values": {"formation_energy_eV_per_atom": -1.286, "energy_above_hull_meV_per_atom": 26, "cohesive_energy_eV_per_atom": 4.47, "band_gap_eV": 0.76, "gap_is_direct": false, "least_direct_gap_eV": 1.27, "density_g_per_cm3": 4.93, "volume_Å3_per_atom": 24.81, "magnetic_order": "none", "formation_energy_with_spin_orbit_eV_per_atom": -1.255, "band_gap_with_spin_orbit_eV": 0.74, "least_direct_gap_with_spin_orbit_eV": 1.26, "dimensions_of_bonding": 3, "is_polar": false, "nearest_neighbours_Å": {"Sn–S": 2.56, "Sc–S": 2.59, "Tl–S": 3.17}, "neighbours": {"Tl": "6 S (2 at 3.17, 2 at 3.18 and 2 at 3.19 Å) and 3 Tl (2 at 3.71 and 1 at 3.78 Å)", "Sc": "6 S (4 at 2.59 and 2 at 2.61 Å) [ScS₆ octahedron, angles 86 to 93°]", "Sn": "6 S (2 at 2.56 and 4 at 2.57 Å) [SnS₆ octahedron]", "S1": "1 Sn at 2.56 Å, 2 Sc at 2.61 Å and 2 Tl at 3.18 Å", "S2": "1 Sn at 2.57 Å, 2 Sc at 2.59 Å and 2 Tl at 3.17 and 3.19 Å"}, "shortest_distances_of_other_pairs_Å": {"Sc–Sc": 3.71, "Sc–Sn": 3.72}, "lowest_mixture_of_other_formulas": [{"formula": "TlScS2", "space_group": "P6_3/mmc", "share_of_atoms": 0.727, "formation_energy_eV_per_atom": -1.608, "structure_is_from": "the Materials Project"}, {"formula": "SnS2", "space_group": "P-3m1", "share_of_atoms": 0.273, "formation_energy_eV_per_atom": -0.521, "structure_is_from": "the Materials Project"}], "energy_above_that_mixture_meV_per_atom": 26}, "structure": {"cell": {"a": 6.459, "b": 11.214, "c": 7.849, "beta": 106.27}, "sites": [["Tl", "4g", 0, 0.1685, 0], ["Sc", "4h", 0, 0.3316, 0.5], ["Sn", "2c", 0, 0, 0.5], ["S", "4i", 0.2648, 0, 0.311], ["S", "8j", 0.2314, 0.1644, 0.6902]], "relaxed_in": "r²SCAN+rVV10", "before_relaxation": {"source": "a calculated one from the Alexandria database", "space_group": "C2/m", "cell": {"a": 6.52, "b": 11.334, "c": 7.952, "beta": 106.15}, "sites": [["Tl", "4g", 0, 0.1684, 0], ["Sc", "4h", 0, 0.3311, 0.5], ["Sn", "2c", 0, 0, 0.5], ["S", "4i", 0.2656, 0, 0.3133], ["S", "8j", 0.231, 0.1655, 0.6882]]}}, "notes_on_the_results": {"notes": ["Through its 6 S, Tl shares edges with 3 Tl, 4 Sc and 2 Sn, and corners with 4 Sc and 2 Sn. Through its 6 S, Sc shares edges with 4 Tl, 3 Sc and 3 Sn, and corners with 4 Tl. Through its 6 S, Sn shares edges with 4 Tl and 6 Sc, and corners with 4 Tl.", "The formation energy is relative to hcp Tl, hcp Sc (ferromagnetic in r²SCAN+rVV10, unlike the real metal; the moments lower that metal by about 40 meV per Sc atom), grey Sn and orthorhombic S₈.", "No moments survive from a start with parallel spins.", "The band gap is indirect, from the zone-boundary point k = (0, 0, 0.5) to a point near k = (0.66, 0, −0.48). The least direct gap lies at the zone-boundary point k = (0, 0, 0.5). Here k is in the reciprocal axes of the conventional cell."], "on_the_method": {"known_error": "On compounds with a large volume per atom in our tests, it missed measured formation enthalpies by 0.06 eV per atom and volumes by 1.7% on average. Its competing phases and elements may have used any of our builds. Put on one zero, their energies agreed within 0.13 meV per atom in nine of ten, but about one magnetic run in fifty ended in another state."}}, "run_times": {"relaxation_and_ground_state": ["The learned potential PET-MAD, first guess at the structure, which DFT may not use (11 atoms): 14 s on 4 vCPUs (AMD EPYC).", "Our DFT code, r²SCAN+rVV10 single point, 2 runs (11 atoms): 14 s (40 k-points, spin-polarised) and 14 s (48 k-points) on 4 vCPUs (Intel Xeon).", "Our DFT code, r²SCAN+rVV10 single point (11 atoms, 192 k-points): 18 s on 16 vCPUs (Intel Xeon).", "Our DFT code, r²SCAN+rVV10 relaxation, 3 runs (11 atoms): from 6 s (80 k-points, 4 steps) to 9 s (40 k-points, 6 steps) on 16 vCPUs, summing to 22 s.", "Our DFT code, r²SCAN+rVV10 single point with band energies, 2 runs (11 atoms, 80 k-points): 9 s (bands at 24 k-points) and 15 s (bands at 168 k-points) on 16 vCPUs (Intel Xeon).", "Our DFT code, r²SCAN+rVV10 single point with band energies (11 atoms, 80 k-points, bands at 8 k-points): 20 s on 4 vCPUs (Intel Xeon).", "Our DFT code, r²SCAN+rVV10+SOC single point with band energies (11 atoms, 48 k-points, bands at 13 k-points): 11 s on 16 vCPUs (Intel Xeon).", "Together these used 24 vCPU-minutes."]}}